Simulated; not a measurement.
{"formula": "Ca2Bi10O17", "space_group": "Cm", "property": "orbital make-up of the electronic states", "method": {"name": "r²SCAN+rVV10, with Löwdin's projections of the states", "program": "our DFT code", "known_error": "In our tests on 61 crystals, our DFT code and VASP agreed within 0.05 eV on a centre and 1 point on a share nine times in ten, but another choice of orbitals often changes a share by 10 to 60% of itself, and typically moves a centre by 0.1 eV, or by 0.3 for an early metal's d and 0.7 for a metal's p."}, "notes": ["Our DFT code projects the states on free atoms' orbitals, made orthogonal by Löwdin's method, and our own script averages over energy, so counts and shares are approximate.", "A shell's centre is the mean energy of the middle 80% of its filled states, over all its element's atoms, and its marks are the means around their 10% and 90% points. Its count includes its share of the bonds, so a formally empty shell has one too.", "What a shell has below the lowest energy that is counted, as in the 2s bands of N, O and F, is left out, so its count can be short.", "Energies are from the valence-band top, and states are counted down to −12 eV, or −17 for Bi 6s. A shell may have gaps between its marks, so its centre is a mean and needn't be a level. Weight in a distant band can pull a mark far out, and the centre too.", "The shares of the highest filled and the lowest empty state are means over any states that are degenerate with them. Those within 0.3 eV can differ, since a flatter band nearby can outweigh that state.", "The rest of the states lies in shells that aren't named, such as most elements' outer s, or in no orbital, as between the atoms. Most metals' empty p shells aren't projected on, so their neighbours' counts and shares take in part of that weight.", "The empty d shell of Ca is projected on for the shares, and not for the counts.", "The d shell of Ca is wide enough to take in part of the neighbours' states, so its weight in the filled states can be too high.", "These states are calculated without spin–orbit coupling, which would split Bi 6p.", "The remaining notes are on the crystal's structure and ground state.", "The gap in r²SCAN+rVV10 is typically 20 to 30% too narrow, by our tests."], "caution": "The crystal's structure or ground state is in some doubt; see the notes after the results.", "values": {"filled_shells": {"Bi 6s": {"electrons_per_atom": 1.7, "centre_eV": -8.6, "lower_mark_eV": -10.4, "upper_mark_eV": -1.3}, "Bi 6p": {"electrons_per_atom": 1.5, "centre_eV": -3.66, "lower_mark_eV": -5.4, "upper_mark_eV": -1.4}, "O 2p": {"electrons_per_atom": 5.0, "centre_eV": -2.6, "lower_mark_eV": -5.6, "upper_mark_eV": -0.7}}, "shares_within_0.3_eV_of_the_valence_band_top_percent": {"O 2p": 78, "Bi 6s": 12, "Bi 6p": 6, "Ca 3d": 1, "the rest": 3}, "shares_within_0.3_eV_of_the_conduction_band_bottom_percent": {"Bi 6p": 58, "O 2p": 23, "Bi 6s": 4, "Ca 3d": 1, "the rest": 15}, "shares_of_the_highest_filled_state_percent": {"O 2p": 77, "Bi 6s": 11, "Bi 6p": 8, "Ca 3d": 1, "the rest": 3}, "shares_of_the_lowest_empty_state_percent": {"Bi 6p": 56, "O 2p": 24, "Bi 6s": 4, "Ca 3d": 1, "the rest": 15}}, "structure": {"cell": {"a": 13.419, "b": 8.014, "c": 9.525, "beta": 103.23}, "sites": [["Ca", "2a", 0, 0, 0], ["Ca", "2a", 0.5017, 0, 0.0031], ["Bi", "2a", 0.1204, 0, 0.6908], ["Bi", "2a", 0.4016, 0, 0.3582], ["Bi", "2a", 0.621, 0, 0.682], ["Bi", "2a", 0.9223, 0, 0.3465], ["Bi", "4b", 0.1457, 0.2457, 0.3308], ["Bi", "4b", 0.2501, 0.2565, -0.0026], ["Bi", "4b", 0.3641, 0.2327, 0.6902], ["O", "2a", 0.0566, 0, 0.277], ["O", "2a", 0.1634, 0, 0.9174], ["O", "2a", 0.2762, 0, 0.6397], ["O", "2a", 0.3719, 0, 0.1427], ["O", "2a", 0.4733, 0, 0.7335], ["O", "2a", 0.6697, 0, 0.9123], ["O", "2a", 0.6761, 0, 0.3899], ["O", "2a", 0.851, 0, 0.1319], ["O", "2a", 0.9578, 0, 0.7416], ["O", "4b", 0.1002, 0.2732, 0.1129], ["O", "4b", 0.1967, 0.2575, 0.7425], ["O", "4b", 0.3959, 0.2389, 0.912], ["O", "4b", 0.4964, 0.22, 0.3883]], "relaxed_in": "r²SCAN+rVV10", "starting_structure": "a calculated one from the Materials Project"}, "ground_state": {"method": "r²SCAN+rVV10", "program": "our DFT code", "energy_above_hull_meV_per_atom": 92, "magnetic_order": "none"}, "notes_on_the_results": {"notes": ["The remaining notes are on the crystal's structure and ground state.", "The crystal's relaxation moved far from the starting structure.", "Started from a learned potential's guess instead, DFT relaxes the crystal into another form, with space group Cm and 17.61 Å³ per atom, which is 22 meV per atom lower, and which the energy above the hull doesn't count."]}, "run_times": {"this_property": ["Our DFT code, r²SCAN+rVV10 single point with density of states, 2 runs (29 atoms, 48 k-points, 384-point k-mesh for the density of states): 3.0 min each on 16 vCPUs (AMD EPYC).", "Of these, the runs added for the analysis of the shells (methods run: r²SCAN+rVV10) used 47 vCPU-minutes.", "Of these, the runs added for the analysis of the band edges (methods run: r²SCAN+rVV10) used 49 vCPU-minutes.", "A calculation may also rest on runs that weren't added for it."]}}